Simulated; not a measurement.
{"formula": "La4Ag2AuGa", "space_group": "R-3m", "property": "relaxed structure and formation energy", "method": {"name": "r²SCAN", "program": "dft", "known_error": "On alloys and other crystals with few anions or none in our tests, it missed measured formation enthalpies by 0.05 eV per atom and volumes by 1.5% on average. Its competing phases and elements may have used any of our builds. Put on one zero, their energies agreed within 0.13 meV per atom in nine of ten, but about one magnetic run in fifty ended in another state."}, "notes": ["A learned potential took the relaxation's first steps, and DFT finished it. No distortion of lower symmetry was looked for, except any that an order of spins or orbitals brings, so the crystal may be unstable against one.", "The values with spin–orbit coupling rest on a further run, with no atom moved. All the others leave it out.", "The hull is built from a list of measured and predicted phases of these elements, in the same method. Most of those were relaxed by a learned potential and then loosely by DFT, which in a few left the potential's cell as it was.", "In our tests the cohesive energies of 22 transition metals missed by 0.4 eV per atom on average, and a compound carries its elements' errors in proportion.", "The states at the Fermi level are averaged over about 0.1 eV.", "A label such as La1 counts that element's sites, in the structure's order.", "The formation energy is relative to double hcp La, fcc Ag, fcc Au and α-Ga.", "Our list of phases has no other structure of this formula, so none was compared."], "values": {"formation_energy_eV_per_atom": -0.508, "energy_above_hull_meV_per_atom": 25, "cohesive_energy_eV_per_atom": 3.97, "band_gap_eV": 0.0, "states_at_fermi_level_per_eV_per_atom": 0.8, "unenhanced_sommerfeld_coefficient_mJ_per_K2_per_mol_of_atoms": 1.89, "density_g_per_cm3": 7.9, "volume_Å3_per_atom": 27.28, "magnetic_order": "none", "formation_energy_with_spin_orbit_eV_per_atom": -0.516, "band_gap_with_spin_orbit_eV": 0.0, "states_at_fermi_level_with_spin_orbit_per_eV_per_atom": 0.77, "dimensions_of_bonding": 3, "is_polar": false, "nearest_neighbours_Å": {"La–Ag": 3.23, "La–Au": 3.24, "La–Ga": 3.3}, "neighbours": {"La1": "4 Ag at 3.23 Å, 1 Au at 3.24 Å, 3 Ga at 3.30 Å and 6 La (3 at 3.78 and 3 at 3.85 Å)", "La2": "3 Au at 3.28 Å, 1 Ga at 3.31 Å, 4 Ag (3 at 3.33 and 1 at 3.38 Å) and 6 La (3 at 3.77 and 3 at 3.78 Å)", "Ag": "8 La (4 at 3.23, 3 at 3.33 and 1 at 3.38 Å)", "Au": "8 La (2 at 3.24 and 6 at 3.28 Å) [cube]", "Ga": "8 La (6 at 3.30 and 2 at 3.31 Å)"}, "shortest_distances_of_other_pairs_Å": {"Ag–Ga": 3.73, "Ag–Au": 3.86}, "lowest_mixture_of_other_formulas": [{"formula": "La4Ag3Au", "space_group": "Pm", "share_of_atoms": 0.5, "formation_energy_eV_per_atom": -0.427, "structure_is_from": "OQMD"}, {"formula": "LaGa", "space_group": "Cmcm", "share_of_atoms": 0.25, "formation_energy_eV_per_atom": -0.69, "structure_is_from": "the Materials Project"}, {"formula": "La2AgAu", "space_group": "P2_1/m", "share_of_atoms": 0.25, "formation_energy_eV_per_atom": -0.585, "structure_is_from": "OQMD"}], "energy_above_that_mixture_meV_per_atom": 25}, "structure": {"cell": {"a": 5.359, "c": 26.322}, "sites": [["La", "6c", 0, 0, 0.1231], ["La", "6c", 0, 0, 0.3742], ["Ag", "6c", 0, 0, 0.2458], ["Au", "3a", 0, 0, 0], ["Ga", "3b", 0, 0, 0.5]], "relaxed_in": "r²SCAN", "before_relaxation": {"source": "a calculated one from the Alexandria database", "space_group": "R-3m", "cell": {"a": 5.37, "c": 26.401}, "sites": [["La", "6c", 0, 0, 0.1234], ["La", "6c", 0, 0, 0.3744], ["Ag", "6c", 0, 0, 0.2457], ["Au", "3a", 0, 0, 0], ["Ga", "3b", 0, 0, 0.5]]}}, "notes_on_the_results": {"notes": ["No lower state came from starting with parallel or opposed spins."]}, "run_times": {"relaxation_and_ground_state": ["The learned potential PET-MAD, first guess at the structure, which DFT may not use (8 atoms): 10 s on 4 vCPUs (AMD EPYC).", "r²SCAN single point, 9 runs (8 atoms): from 9 s (196 k-points, light settings) to 27 s (196 k-points, spin-polarised, light settings) on 4 vCPUs (Intel Xeon), summing to 2.8 min.", "r²SCAN single point, 2 runs (16 atoms, 98 k-points, spin-polarised, light settings): 14 s each on 16 vCPUs (Intel Xeon).", "r²SCAN relaxation (8 atoms, 196 k-points, 5 steps): 6 s on 16 vCPUs (Intel Xeon).", "r²SCAN single point with band energies (8 atoms, 242 k-points, bands at 98 k-points): 29 s on 4 vCPUs (Intel Xeon).", "r²SCAN single point with density of states (8 atoms, 108 k-points, 864-point k-mesh for the density of states): 24 s on 4 vCPUs (Intel Xeon).", "r²SCAN+SOC single point with density of states (8 atoms, 108 k-points, 864-point k-mesh for the density of states): 20 s on 16 vCPUs (Intel Xeon).", "Together these used 30 vCPU-minutes."]}}